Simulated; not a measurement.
{"formula": "C6H18AsCl2NSi2", "space_group": "P-1", "property": "orbital make-up of the electronic states", "method": {"name": "r²SCAN+rVV10, with Löwdin's projections of the states", "program": "our DFT code", "known_error": "In our tests on 61 crystals, our DFT code and VASP agreed within 0.05 eV on a centre and 1 point on a share nine times in ten, but another choice of orbitals often changes a share by 10 to 60% of itself, and typically moves a centre by 0.1 eV, or by 0.3 for an early metal's d and 0.7 for a metal's p."}, "notes": ["Our DFT code projects the states on free atoms' orbitals, made orthogonal by Löwdin's method, and our own script averages over energy, so counts and shares are approximate.", "A shell's centre is the mean energy of the middle 80% of its filled states, over all its element's atoms, and its marks are the means around their 10% and 90% points. Its count includes its share of the bonds, so a formally empty shell has one too.", "Energies are from the valence-band top, and states are counted down to −12 eV, or −17 for As 4s. A shell may have gaps between its marks, so its centre is a mean and needn't be a level. Weight in a distant band can pull a mark far out, and the centre too.", "The shares of the highest filled and the lowest empty state are means over any states that are degenerate with them. Those within 0.3 eV can differ, since a flatter band nearby can outweigh that state.", "The rest of the states lies in shells that aren't named, such as most elements' outer s, or in no orbital, as between the atoms.", "The remaining notes are on the crystal's structure and ground state.", "In a crystal of molecules, the gap in r²SCAN+rVV10 was typically 35 to 45% narrower than by G₀W₀ in our tests."], "caution": "Some of these results are doubtful; see the notes after them.", "structure": {"cell": {"a": 7.89, "b": 8.51, "c": 11.137, "alpha": 91.08, "beta": 94.83, "gamma": 116.2}, "sites": [["N", "2i", 0.0197, 0.157, 0.2748], ["H", "2i", 0.0203, 0.5355, 0.3372], ["H", "2i", 0.1137, 0.4843, 0.0758], ["H", "2i", 0.1578, 0.5003, 0.4577], ["H", "2i", 0.1919, 0.7314, 0.9475], ["H", "2i", 0.1953, 0.6072, 0.8192], ["H", "2i", 0.1902, 0.3227, 0.0459], ["H", "2i", 0.2676, 0.6649, 0.3562], ["H", "2i", 0.2727, 0.0958, 0.9514], ["H", "2i", 0.2851, 0.8033, 0.5744], ["H", "2i", 0.3224, 0.226, 0.8251], ["H", "2i", 0.3472, 0.0299, 0.5744], ["H", "2i", 0.3572, 0.5384, 0.096], ["H", "2i", 0.4057, 0.7845, 0.8848], ["H", "2i", 0.4416, 0.3581, 0.4223], ["H", "2i", 0.4865, 0.1508, 0.8855], ["H", "2i", 0.4792, 0.305, 0.2754], ["H", "2i", 0.4979, 0.9579, 0.6561], ["H", "2i", 0.4618, 0.4773, 0.6799], ["Si", "2i", 0.1992, 0.3758, 0.2665], ["Si", "2i", 0.2252, 0.9079, 0.7685], ["C", "2i", 0.155, 0.5322, 0.3632], ["C", "2i", 0.2154, 0.4352, 0.1063], ["C", "2i", 0.253, 0.7393, 0.8622], ["C", "2i", 0.3354, 0.1158, 0.8657], ["C", "2i", 0.3492, 0.9266, 0.6301], ["C", "2i", 0.4333, 0.3868, 0.3273], ["As", "2i", 0.1206, 0.016, 0.3296], ["Cl", "2i", 0.1157, 0.8691, 0.1564], ["Cl", "2i", 0.1264, 0.205, 0.6011]], "relaxed_in": "r²SCAN+rVV10", "starting_structure": "a measured one from the Crystallography Open Database"}, "values": {"filled_shells": {"N 2p": {"electrons_per_atom": 4.4, "centre_eV": -3.2, "lower_mark_eV": -7.5, "upper_mark_eV": -0.1}, "H 1s": {"electrons_per_atom": 0.7, "centre_eV": -5.03, "lower_mark_eV": -11.4, "upper_mark_eV": -2.4}, "Si 3p": {"electrons_per_atom": 1.7, "centre_eV": -3.88, "lower_mark_eV": -11.4, "upper_mark_eV": -1.1}, "C 2p": {"electrons_per_atom": 3.7, "centre_eV": -3.28, "lower_mark_eV": -4.8, "upper_mark_eV": -1.1}, "As 4s": {"electrons_per_atom": 1.7, "centre_eV": -9.19, "lower_mark_eV": -16.5, "upper_mark_eV": -0.9}, "As 4p": {"electrons_per_atom": 2.0, "centre_eV": -3.41, "lower_mark_eV": -5.5, "upper_mark_eV": -0.6}, "Cl 3p": {"electrons_per_atom": 5.3, "centre_eV": -2.2, "lower_mark_eV": -4.6, "upper_mark_eV": -1.0}}, "shares_within_0.3_eV_of_the_valence_band_top_percent": {"N 2p": 44, "C 2p": 28, "Cl 3p": 13, "H 1s": 3, "As 4p": 3, "As 4s": 2, "Si 3p": 2, "the rest": 5}, "shares_within_0.3_eV_of_the_conduction_band_bottom_percent": {"As 4p": 51, "Cl 3p": 25, "As 4s": 4, "H 1s": 3, "C 2p": 2, "N 2p": 2, "Si 3p": 2, "the rest": 13}, "shares_of_the_highest_filled_state_percent": {"N 2p": 41, "C 2p": 32, "Cl 3p": 12, "H 1s": 3, "As 4p": 3, "Si 3p": 2, "As 4s": 2, "the rest": 5}, "shares_of_the_lowest_empty_state_percent": {"As 4p": 51, "Cl 3p": 23, "As 4s": 4, "H 1s": 4, "Si 3p": 2, "C 2p": 2, "N 2p": 1, "the rest": 13}}, "ground_state": {"method": "r²SCAN+rVV10", "program": "our DFT code", "energy_above_hull_meV_per_atom": 91, "magnetic_order": "none"}, "notes_on_the_results": {"notes": ["What a shell has below the lowest energy that is counted, as in the 2s bands of N, O and F, is left out, so its count can be short. That limit may run through a band here, so the marks and centres of H 1s and Si 3p may depend on it.", "The remaining notes are on the crystal's structure and ground state.", "Its volume ends 6% smaller than in the measured structure from which it began. The calculation leaves out thermal and zero-point expansion."]}, "run_times": {"this_property": ["Our DFT code, r²SCAN+rVV10 single point with density of states (60 atoms, 48 k-points, 320-point k-mesh for the density of states): 2.4 min on 16 vCPUs (AMD EPYC)."]}}